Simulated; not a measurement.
{"material": "amorphous SiO₂/largely crystalline HfO₂ with an oxide layer of 50% Be and 50% P, at 3.6×10¹⁴ cations/cm²", "family": "thinner and thicker dipole layers between amorphous silica and largely crystalline hafnia", "design": {"dopant": "P", "codopant": "Be", "share": 50, "cations": 4}, "added_cations_1e14_per_cm2": {"Be": 1.81, "P": 1.81}, "method": "Learned potentials made this structure. NEP89 quenched the two films, and PET-MAD relaxed them, and then, with every mass set to 25 u, melted the middle of the stack at 5000 K, held it at 3200 K for 4.5 ps, cooled it to 1400 K in 9 ps and then to 100 K, and relaxed it. r²SCAN at 500 eV (PAW, Γ point, dipole correction) then relaxed it for up to 12 steps, towards 0.12 eV/Å. Atoms tagged 0 stayed where the potentials put them, and those tagged 2 moved as one body. The undoped stacks' and crystalline oxides' values were calculated beforehand in the DFT code, with the same PAW files. A threshold shift is the vacuum step of a blank, which is the same stack with a layer of HfO₂, less this stack's. In trials with P alone, at eight cations a cell, no chain of bonds joined the silica to the hafnia in 3 of 16 cells. The shift of such a cell is that of two separate faces with the oxide between them, and not of a bonded gate stack. The blank's layer has as many cations as this one. What HSE06 adds to the blank is taken from a blank with eight. No cell was tested for whether bonds still join the silica to the hafnia.", "check_against_measurements": "At this dose the method failed its check. With La, Al and Y, mean shifts from the blank were 0.165 V off, where predicting no shift gives 0.166, though the three came out in the measured order. From the stack with no layer, which wasn't the check's zero, they were 0.05 V off. The measured values were interpolated or scaled from other doses, and the other elements and quantities are unchecked at this one. No measured shift was compared for Be. No measured shift was compared for P.", "limits": "There is no silicon channel, gate metal or fixed charge, and the layer was put at the interface by hand. The potentials have no explicit long-range electrostatics. PET-MAD's energies favour large dipoles more than r²SCAN's do, so it probably exaggerates differences between layers. The slab's free faces can set its gap. The melt's height is fixed by an assumed volume for each oxide, which the added thickness mostly repeats.", "note": "This is one small glass. Its step scatters from glass to glass by 0.6 to 1.2 V, depending on the layer, so only the mean of many is a prediction. A state's shares are as the DFT code divides it among the atoms, and another division would give other shares.", "zero_of_the_shifts": "The blank only adds HfO₂ to HfO₂, which should shift nothing, yet its vacuum step lies 0.21 ± 0.05 V from that of the stack with no layer, for an unknown cause. So the zero of these shifts is unsure by about that much, and those from the blank were mostly more negative than the measured ones. This layer's mean shift is negative from the blank and positive from the stack with no layer, so the calculation doesn't show which way it moves a threshold.", "threshold_shift_of_all_cells_V": {"mean": -0.17, "standard_error": 0.089, "cells": 127, "mean_from_the_stack_with_no_layer": 0.041}, "r2SCAN": {"vacuum_step_hafnia_less_silica_eV": -2.025, "slab_gap_eV": 4.013, "highest_filled_state_shares": {"O": 0.95, "Si": 0.03, "Hf": 0.0, "P": 0.0, "Be": 0.02}, "lowest_empty_state_shares": {"O": 0.37, "Si": 0.0, "Hf": 0.62, "P": 0.0, "Be": 0.0}, "threshold_shift_V": 1.362, "largest_force_left_eV_per_angstrom": 0.075, "dopants": {"Be": {"effective_coordination_number": 2.84, "oxygen_bond_angstrom": 1.553, "share_of_its_oxygens_on_Si": 0.75, "share_of_its_oxygens_on_Hf": 0.25}, "P": {"effective_coordination_number": 3.96, "oxygen_bond_angstrom": 1.535, "share_of_its_oxygens_on_Si": 0.25, "share_of_its_oxygens_on_Hf": 0.62}}, "Si_O_Si_bridges": 41, "oxygens_on_one_Si": 14, "O_O_bonds": 0}, "structure_from_the_learned_potentials": {"cell_angstrom": [10.5, 10.5, 27.0], "elements": "O O O O O O O O O Si O O Si Si O Si Si Si O O O O O O O Si O O O O O Si O O O O O O O O O O Si Si Si O Si O O O Si O O O Si Si O O Si Si Si O Si O Si Si O O Si O Si Si O Hf O O Hf Hf Hf O O Hf Hf O O O O Hf O O O O Hf Hf Hf Hf Hf O O O O Hf Hf O O O Hf O Hf O O O Hf Hf O O Hf O O Hf O Hf O O O Hf Hf O O O O O O Hf O O O O O O O O O O O P O O O O O Be P Be O", "tags": "01101110110101000101001000100111001000011100110111111101000100000100111121112212122111121122111111222112222212221121222222121221111122122212111111111111111", "positions_angstrom": [[2.528, 2.356, 7.546], [2.791, 7.278, 10.935], [9.994, 0.16, 10.539], [9.384, 2.866, 5.273], [3.234, 5.477, 18.33], [1.246, 4.164, 13.977], [7.808, 9.865, 14.688], [5.701, 1.542, 7.932], [3.98, 2.007, 9.983], [2.449, 8.161, 9.584], [9.777, 0.232, 5.543], [9.74, 5.662, 12.315], [1.121, 2.605, 8.32], [8.736, 9.004, 15.685], [4.651, 5.591, 5.004], [5.046, 5.304, 8.158], [5.757, 1.38, 6.319], [9.976, 9.417, 9.512], [10.267, 6.33, 7.359], [6.084, 2.8, 16.081], [6.161, 8.542, 7.661], [0.676, 4.146, 8.164], [8.626, 9.754, 17.139], [8.3, 8.687, 5.992], [2.06, 7.514, 8.144], [2.782, 2.344, 5.928], [2.361, 0.202, 11.172], [6.246, 7.569, 5.218], [6.214, 5.723, 7.126], [8.944, 8.29, 10.007], [1.014, 8.919, 9.85], [8.674, 5.397, 11.135], [2.756, 3.814, 5.24], [6.211, 10.37, 5.844], [6.514, 2.047, 10.44], [10.495, 1.789, 7.479], [9.468, 9.701, 7.998], [2.093, 6.323, 5.834], [4.251, 1.66, 5.706], [3.844, 8.946, 9.21], [1.326, 2.168, 9.819], [6.239, 8.597, 10.232], [6.706, 8.83, 6.164], [8.045, 3.649, 5.86], [2.895, 6.611, 12.429], [2.344, 2.618, 12.059], [3.29, 5.213, 5.822], [8.365, 1.546, 12.288], [3.637, 2.938, 14.205], [4.896, 6.616, 9.081], [2.596, 1.715, 10.753], [5.456, 3.991, 9.006], [6.302, 2.922, 13.033], [7.564, 6.6, 11.283], [1.117, 7.121, 6.873], [7.295, 2.598, 11.774], [1.428, 1.684, 5.279], [7.371, 4.934, 5.032], [9.78, 4.975, 8.125], [2.613, 3.702, 13.195], [6.162, 5.963, 5.521], [6.855, 2.518, 5.883], [9.676, 9.382, 6.427], [8.59, 4.231, 7.3], [10.389, 1.69, 5.847], [5.285, 8.2, 8.995], [3.717, 4.89, 7.352], [0.492, 8.458, 6.182], [7.628, 8.169, 10.922], [9.304, 5.359, 9.622], [5.406, 2.387, 9.318], [6.876, 9.613, 13.398], [3.47, 9.174, 21.996], [10.354, 4.33, 16.803], [9.95, 1.172, 15.801], [10.212, 8.85, 15.071], [1.722, 2.773, 21.566], [1.722, 8.022, 21.564], [0.733, 10.499, 14.721], [6.973, 6.733, 21.933], [3.921, 3.047, 17.989], [3.471, 5.358, 20.466], [5.222, 8.021, 21.564], [7.049, 0.846, 18.287], [3.207, 8.039, 17.577], [0.204, 0.197, 12.81], [4.386, 4.995, 16.341], [10.475, 0.108, 20.465], [6.72, 5.625, 17.802], [0.099, 2.769, 18.038], [10.469, 3.924, 21.99], [5.22, 9.488, 20.176], [9.056, 1.347, 17.599], [5.315, 1.494, 17.724], [0.181, 5.816, 14.041], [8.423, 7.95, 18.132], [5.306, 1.921, 14.364], [0.872, 6.115, 16.073], [10.472, 6.734, 21.932], [3.473, 1.484, 21.938], [1.722, 4.237, 20.174], [3.454, 9.662, 16.284], [1.374, 7.012, 17.825], [8.724, 9.492, 20.172], [1.724, 1.511, 19.984], [8.725, 6.763, 19.978], [8.722, 2.771, 21.559], [10.472, 9.175, 21.99], [5.111, 6.974, 17.73], [6.969, 3.922, 21.985], [5.218, 1.509, 19.978], [6.973, 1.482, 21.929], [7.165, 4.572, 16.117], [1.727, 1.649, 17.924], [5.222, 6.76, 19.981], [5.733, 0.209, 13.335], [5.22, 2.772, 21.559], [8.721, 4.24, 20.171], [8.727, 1.512, 19.976], [10.471, 5.357, 20.464], [1.724, 6.759, 19.981], [6.972, 0.106, 20.463], [8.443, 3.394, 17.133], [3.472, 3.925, 21.992], [10.431, 8.166, 18.193], [6.971, 5.357, 20.464], [3.472, 0.107, 20.47], [9.063, 4.96, 15.273], [6.138, 5.839, 14.65], [6.336, 8.079, 13.634], [2.085, 0.727, 16.219], [10.489, 5.485, 18.374], [1.724, 9.486, 20.172], [8.723, 8.024, 21.561], [0.196, 0.362, 18.392], [3.471, 6.732, 21.936], [10.472, 1.483, 21.936], [5.219, 4.238, 20.17], [3.579, 0.372, 18.274], [6.972, 9.173, 21.989], [6.418, 8.302, 18.163], [4.935, 7.779, 15.698], [4.2, 7.074, 13.369], [2.437, 9.352, 14.704], [1.577, 6.964, 13.254], [5.385, 7.118, 14.356], [8.288, 7.51, 16.187], [4.966, 0.472, 16.0], [7.838, 9.295, 12.109], [2.033, 3.785, 16.805], [3.165, 5.013, 12.384], [0.908, 10.418, 11.427], [3.41, 4.315, 17.261], [9.397, 0.556, 11.957], [7.942, 4.001, 11.33]]}, "structure_after_r2SCAN": {"cell_angstrom": [10.5, 10.5, 27.0], "elements": "O O O O O O O O O Si O O Si Si O Si Si Si O O O O O O O Si O O O O O Si O O O O O O O O O O Si Si Si O Si O O O Si O O O Si Si O O Si Si Si O Si O Si Si O O Si O Si Si O Hf O O Hf Hf Hf O O Hf Hf O O O O Hf O O O O Hf Hf Hf Hf Hf O O O O Hf Hf O O O Hf O Hf O O O Hf Hf O O Hf O O Hf O Hf O O O Hf Hf O O O O O O Hf O O O O O O O O O O O P O O O O O Be P Be O", "tags": "01101110110101000101001000100111001000011100110111111101000100000100111121112212122111121122111111222112222212221121222222121221111122122212111111111111111", "positions_angstrom": [[2.528, 2.356, 7.546], [2.806, 7.294, 10.863], [9.982, 0.2, 10.471], [9.384, 2.866, 5.273], [3.097, 5.425, 18.123], [1.11, 4.184, 13.841], [7.483, 9.888, 14.627], [5.701, 1.542, 7.932], [3.97, 2.047, 9.971], [2.437, 8.199, 9.553], [9.777, 0.232, 5.543], [9.584, 5.74, 12.236], [1.121, 2.605, 8.32], [8.518, 9.003, 15.487], [4.651, 5.591, 5.004], [5.046, 5.304, 8.158], [5.757, 1.38, 6.319], [9.942, 9.416, 9.503], [10.267, 6.33, 7.359], [5.949, 2.752, 15.943], [6.161, 8.542, 7.661], [0.676, 4.146, 8.164], [8.537, 9.737, 16.953], [8.3, 8.687, 5.992], [2.06, 7.514, 8.144], [2.782, 2.344, 5.928], [2.395, 0.153, 11.06], [6.246, 7.569, 5.218], [6.214, 5.723, 7.126], [8.905, 8.304, 10.005], [0.98, 8.915, 9.867], [8.553, 5.434, 11.052], [2.756, 3.814, 5.24], [6.211, 10.37, 5.844], [6.49, 2.017, 10.44], [10.495, 1.789, 7.479], [9.468, 9.701, 7.998], [2.093, 6.323, 5.834], [4.251, 1.66, 5.706], [3.816, 8.984, 9.138], [1.312, 2.162, 9.817], [6.173, 8.674, 10.202], [6.706, 8.83, 6.164], [8.045, 3.649, 5.86], [2.793, 6.581, 12.321], [2.294, 2.52, 12.057], [3.29, 5.213, 5.822], [8.392, 1.609, 12.245], [3.555, 3.021, 14.137], [4.885, 6.632, 9.066], [2.595, 1.689, 10.714], [5.468, 3.998, 9.009], [6.305, 2.935, 13.035], [7.428, 6.618, 11.151], [1.117, 7.121, 6.873], [7.271, 2.616, 11.747], [1.428, 1.684, 5.279], [7.371, 4.934, 5.032], [9.78, 4.975, 8.125], [2.491, 3.704, 13.105], [6.162, 5.963, 5.521], [6.855, 2.518, 5.883], [9.676, 9.382, 6.427], [8.59, 4.231, 7.3], [10.389, 1.69, 5.847], [5.25, 8.22, 8.964], [3.717, 4.89, 7.352], [0.492, 8.458, 6.182], [7.555, 8.199, 10.869], [9.267, 5.374, 9.593], [5.403, 2.393, 9.306], [6.691, 9.637, 13.245], [3.348, 9.141, 21.779], [10.233, 4.302, 16.609], [9.838, 1.166, 15.621], [9.928, 8.849, 14.744], [1.599, 2.74, 21.349], [1.599, 7.99, 21.347], [0.601, 10.445, 14.608], [6.851, 6.7, 21.716], [3.764, 3.006, 17.776], [3.348, 5.326, 20.249], [5.099, 7.989, 21.348], [6.917, 0.806, 18.081], [3.148, 8.0, 17.484], [0.267, 0.255, 12.694], [4.239, 4.963, 16.119], [10.352, 0.076, 20.248], [6.581, 5.537, 17.607], [-0.033, 2.759, 17.863], [10.347, 3.891, 21.773], [5.098, 9.456, 19.96], [8.925, 1.33, 17.406], [5.194, 1.474, 17.514], [0.067, 5.87, 13.913], [8.39, 7.939, 17.943], [5.165, 1.906, 14.222], [0.774, 6.107, 15.898], [10.35, 6.702, 21.715], [3.35, 1.451, 21.722], [1.6, 4.205, 19.957], [3.333, 9.622, 16.188], [1.304, 6.987, 17.626], [8.601, 9.46, 19.956], [1.601, 1.478, 19.767], [8.602, 6.731, 19.761], [8.599, 2.738, 21.342], [10.35, 9.143, 21.773], [5.06, 6.958, 17.572], [6.846, 3.889, 21.768], [5.096, 1.477, 19.761], [6.85, 1.45, 21.712], [7.057, 4.523, 15.91], [1.606, 1.658, 17.707], [5.099, 6.728, 19.764], [5.566, 0.248, 13.1], [5.097, 2.739, 21.342], [8.598, 4.208, 19.954], [8.604, 1.48, 19.76], [10.348, 5.325, 20.247], [1.602, 6.727, 19.764], [6.849, 0.073, 20.246], [8.323, 3.347, 16.931], [3.349, 3.892, 21.775], [10.395, 8.181, 17.973], [6.848, 5.325, 20.247], [3.349, 0.074, 20.253], [8.938, 4.966, 15.118], [6.063, 5.881, 14.527], [6.11, 8.106, 13.415], [2.001, 0.751, 16.001], [10.356, 5.485, 18.165], [1.602, 9.454, 19.955], [8.6, 7.992, 21.344], [0.086, 0.353, 18.177], [3.349, 6.7, 21.719], [10.349, 1.45, 21.719], [5.096, 4.206, 19.953], [3.447, 0.332, 18.077], [6.85, 9.141, 21.772], [6.381, 8.25, 18.044], [4.864, 7.821, 15.576], [4.026, 6.979, 13.356], [2.182, 9.146, 14.754], [1.451, 6.971, 13.077], [5.267, 7.13, 14.237], [8.132, 7.501, 16.016], [4.826, 0.436, 15.802], [7.764, 9.296, 12.07], [1.891, 3.763, 16.598], [3.018, 4.979, 12.224], [0.932, 10.379, 11.31], [3.275, 4.283, 17.04], [9.479, 0.701, 11.873], [7.84, 4.034, 11.263]]}, "run_times": ["melt and quench of 2 cells with the learned potential PET-MAD, 64 runs (155 atoms): 3,953 to 5,178 s each on 4 vCPUs (AMD EPYC).", "r²SCAN relaxation, 128 runs (155 atoms): 99 to 904 s each on 16 vCPUs (AMD EPYC, Intel Xeon).", "HSE06 single point, 3 runs (155 atoms): 358 to 512 s each on 16 vCPUs (AMD EPYC)."]}